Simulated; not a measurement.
{"formula": "MnPdSb6", "space_group": "C2/m", "property": "relaxed structure and formation energy", "method": {"name": "r²SCAN+rVV10", "program": "dft"}, "notes": ["A learned potential took the relaxation's first steps, and DFT finished it. No distortion of lower symmetry was looked for, except any that an order of spins or orbitals brings, so the crystal may be unstable against one.", "The values with spin–orbit coupling rest on a further run, with no atom moved and the spins started along c. All the others leave it out.", "The hull is built from a list of measured and predicted phases of these elements, in the same method. Most of those were relaxed by a learned potential and then loosely by DFT, which in a few left the potential's cell as it was.", "In our tests the cohesive energies of 22 transition metals missed by 0.4 eV per atom on average, and a compound carries its elements' errors in proportion.", "The states at the Fermi level are averaged over about 0.1 eV.", "A label such as Sb1 counts that element's sites, in the structure's order.", "Our list of phases has no other structure of this formula, so none was compared.", "r²SCAN+rVV10 can give a metal moments that are too large, or that the real one lacks, and can choose the wrong order."], "values": {"formation_energy_eV_per_atom": -0.16, "energy_above_hull_meV_per_atom": 33, "cohesive_energy_eV_per_atom": 3.24, "band_gap_eV": 0.0, "states_at_fermi_level_per_eV_per_atom": 0.43, "unenhanced_sommerfeld_coefficient_mJ_per_K2_per_mol_of_atoms": 1.01, "density_g_per_cm3": 7.03, "volume_Å3_per_atom": 26.34, "magnetic_order": "antiferromagnetic", "kind_of_order_is_decided_in_this_method": true, "net_moment_μB_per_formula_unit": 0.0, "formation_energy_with_spin_orbit_eV_per_atom": -0.157, "band_gap_with_spin_orbit_eV": 0.0, "states_at_fermi_level_with_spin_orbit_per_eV_per_atom": 0.43, "dimensions_of_bonding": 3, "is_polar": false, "nearest_neighbours_Å": {"Mn–Sb": 2.67, "Pd–Sb": 2.68}, "neighbours": {"Mn": "6 Sb (2 at 2.67 and 4 at 2.68 Å) [octahedron, angles 84 to 96°]", "Pd": "6 Sb (2 at 2.68 and 4 at 2.69 Å) [octahedron, angles 84 to 96°]", "Sb1": "2 Pd at 2.68 Å and 2 Sb at 2.89 and 2.96 Å", "Sb2": "2 Mn at 2.68 Å and 2 Sb at 2.89 and 2.96 Å", "Sb3": "1 Mn at 2.68 Å, 1 Pd at 2.69 Å and 2 Sb at 2.89 and 2.96 Å", "Sb4": "1 Mn at 2.67 Å, 1 Pd at 2.69 Å and 2 Sb at 2.89 and 2.96 Å"}, "lowest_mixture_of_other_formulas": [{"formula": "PdSb2", "space_group": "Pa-3", "share_of_atoms": 0.375, "formation_energy_eV_per_atom": -0.353, "structure_is_from": "the Materials Project"}, {"formula": "Sb", "share_of_atoms": 0.375}, {"formula": "MnSb", "space_group": "P6_3/mmc", "share_of_atoms": 0.25, "formation_energy_eV_per_atom": -0.24, "structure_is_from": "the Materials Project"}], "energy_above_that_mixture_meV_per_atom": 33}, "structure": {"cell": {"a": 13.408, "b": 9.444, "c": 9.452, "beta": 135.24}, "sites": [["Mn", "4e", 0.25, 0.25, 0], ["Pd", "4f", 0.25, 0.25, 0.5], ["Sb", "4i", 0.1561, 0, 0.308], ["Sb", "4i", 0.157, 0, 0.0027], ["Sb", "8j", 0.0013, 0.3469, 0.8449], ["Sb", "8j", 0.1531, 0.1565, 0.6535]], "relaxed_in": "r²SCAN+rVV10", "before_relaxation": {"source": "a calculated one from the Alexandria database", "space_group": "C2/m", "cell": {"a": 13.244, "b": 9.387, "c": 9.359, "beta": 134.89}, "sites": [["Mn", "4e", 0.25, 0.25, 0], ["Pd", "4f", 0.25, 0.25, 0.5], ["Sb", "4i", 0.1521, 0, 0.3052], ["Sb", "4i", 0.1698, 0, 0.0107], ["Sb", "8j", 0.0085, 0.3438, 0.8473], ["Sb", "8j", 0.1557, 0.1612, 0.6643]]}}, "notes_on_the_results": {"notes": ["The formation energy is relative to antiferromagnetic δ-Mn (lower in r²SCAN+rVV10 than its usual form), fcc Pd (ferromagnetic in r²SCAN+rVV10, unlike the real metal; the moments lower that metal by about 10 meV per Pd atom) and rhombohedral Sb.", "The relaxed crystal is itself among the listed phases, one from Alexandria."], "on_the_method": {"known_error": "On compounds with a large volume per atom in our tests, it missed measured formation enthalpies by 0.06 eV per atom and volumes by 1.7% on average. Its competing phases and elements may have used any of our builds. Put on one zero, their energies agreed within 0.13 meV per atom in nine of ten, but about one magnetic run in fifty ended in another state."}}, "run_times": {"relaxation_and_ground_state": ["The learned potential PET-OMat, first guess at the structure, which DFT may not use (16 atoms): 8 s on 4 vCPUs (AMD EPYC).", "r²SCAN+rVV10 single point, 15 runs (spin-polarised): from 10 s (16 atoms, 3×3×3 k-mesh) to 57 s (32 atoms, 48 k-points, light settings) on 16 vCPUs (AMD EPYC), summing to 7.0 min.", "r²SCAN+rVV10 relaxation, 3 runs (16 atoms, spin-polarised): from 56 s (105 k-points, 7 steps) to 76 s (6×6×6 k-mesh, 6 steps) on 16 vCPUs (AMD EPYC), summing to 3.4 min.", "r²SCAN+rVV10 single point with band energies (16 atoms, 6×6×6 k-mesh, bands at 299 k-points, spin-polarised): 2.0 min on 16 vCPUs (AMD EPYC).", "r²SCAN+rVV10 single point with density of states (16 atoms, 45 k-points, 360-point k-mesh for the density of states, spin-polarised): 55 s on 16 vCPUs (AMD EPYC).", "r²SCAN+rVV10+SOC single point with density of states (16 atoms, 45 k-points, 360-point k-mesh for the density of states): 1.8 min on 16 vCPUs (AMD EPYC).", "Together these used 4.1 vCPU-hours."]}}